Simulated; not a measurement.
{"formula": "InSb", "space_group": "F-43m", "property": "a dopant's or impurity's charge states, levels and formation energy", "of": {"defect": "H on Sb's site"}, "series": ["Guests on Sb's site in InSb (F-43m)", "H on Sb's site in different crystals"], "results": {"r²SCAN+rVV10": {"method": {"name": "r²SCAN+rVV10 supercell at one k-point, searched from several starting structures in PBEsol, corrected for its size, and set against HSE06's band edges, with the energies of the states that are stable or nearly so from a larger supercell of 128 atoms at four k-points", "program": "VASP 6.6.1 for the supercells and the alignment of the band edges, and our DFT code for the host's permittivities, gap in HSE06 and competing phases, with our own scripts for the search, the relaxations and the size correction", "known_error": "As it's run here, against 16 measured levels of s and p elements on a site (12 in Si or Ge), this method was 0.09 eV off on average, or 7% of the gap (34% at worst), where guessing mid-gap is 31% off. That passed our mark. It gave no value for 2 more. For impurities of all sorts it missed our pass mark in Ge, since it lacked over a fifth of the levels and it often mistook the change from one guest to another: 29 levels were 24% of the gap off on average, and mostly too high. The tests of the method as it's run here weren't blind: the calculation, and our rules for which values count, were refined after results on those cases had been seen, though nothing was fitted to them. Formation energies were checked only for 8 interstitial 3d metals in Si, and were 0.43 eV (16%) from measured ones on average, and mostly too low.", "formation_energies": "They are VASP's, all raised by 0.04 eV, which is our DFT code's difference from it on single points at a charge of 0, each with its own elements. That is because VASP's PAW files here are lighter."}, "values": {"host_band_gap_in_HSE06_eV": 0.36, "stable_charges": [2, 0], "further_charges_may_be_stable": true, "transition_levels": [{"charges": "+2/0", "above_valence_band_eV": 0.18, "below_conduction_band_eV": 0.18}], "formation_energy_with_fermi_level_at_valence_band_top_eV": {"+2": 2.53, "0": 2.89, "-1": 3.59, "-2": 4.14}, "formation_energy_with_fermi_level_in_mid_gap_eV": 2.89, "growth_for_these_energies": {"favours_the_defect": "most", "chemical_potentials_from_elements_at_0_K_eV": {"H": -0.71, "Sb": -0.41}, "in_equilibrium_with": ["H₂ gas at 1000 K and 1 bar", "elemental In"]}}, "bader_charges": {"method": "Bader's partition of r²SCAN+rVV10's density in our DFT code, on VASP's structures and spins, in units of e. They are usually much smaller than formal charges.", "by_the_cell's_charge": {"+2": {"guest": -0.39, "atom_that_it_replaces": -0.53, "nearest_neighbours": [{"element": "In", "count": 1, "mean_charge": 0.7, "in_the_perfect_crystal": 0.53}]}, "0": {"guest": -0.38, "atom_that_it_replaces": -0.53, "nearest_neighbours": [{"element": "In", "count": 1, "mean_charge": 0.62, "in_the_perfect_crystal": 0.53}]}}}, "second_code": {"method": "Our DFT code repeated the stable states in r²SCAN+rVV10 as single points on VASP's structures and spins, with its own PAW files and its own energies of the elements. It then searched each for a lower electronic state, with the spin free and the atoms held. The structures, the band edges, any change in a larger supercell and any hydrogen-like estimate are taken from the first calculation, so those aren't checked.", "formation_energy_from_the_elements_in_mid_gap": {"VASP_eV": 2.55, "dft_eV": 2.59, "difference_as_percent": 1.4}, "search_by_charge": {"+2": "It found no state more than 0.05 eV lower.", "0": "It found no state more than 0.05 eV lower."}}}, "HSE06": {"method": {"name": "HSE06 supercell at one k-point, with the atoms relaxed from where r²SCAN+rVV10 left them after a search in PBEsol, and corrected for its size, with r²SCAN+rVV10's changes of energy in a larger supercell of 128 atoms at four k-points", "program": "Our DFT code, after the semilocal runs in VASP 6.6.1, with our own scripts for the search, the relaxations and the size correction", "known_error": "As it's run here, against 18 measured levels of s and p elements on a site (13 in Si or Ge), this method was 0.08 eV off on average, or 9% of the gap (36% at worst), and mostly too high, where guessing mid-gap is 32% off. That passed our mark. For impurities of all sorts it missed our pass mark in Ge, since it lacked over a fifth of the levels and it often mistook the change from one guest to another: 30 levels were 24% of the gap off on average, and mostly too high. The tests of the method as it's run here weren't blind: the calculation, and our rules for which values count, were refined after results on those cases had been seen, though nothing was fitted to them."}, "values": {"host_band_gap_eV": 0.36, "stable_charges": null, "transition_levels": [{"charges": "+2/0", "above_valence_band_eV": null, "below_conduction_band_eV": null}]}}, "DD-RSH-CAM": {"method": {"name": "DD-RSH-CAM supercell at one k-point, with the atoms relaxed from where r²SCAN+rVV10 left them after a search in PBEsol, and corrected for its size, with r²SCAN+rVV10's changes of energy in a larger supercell of 128 atoms at four k-points", "program": "Our DFT code, after the semilocal runs in VASP 6.6.1, with our own scripts for the search, the relaxations and the size correction", "known_error": "As it's run here, against 16 measured levels of s and p elements on a site (13 in Si or Ge), this method was 0.10 eV off on average, or 10% of the gap (42% at worst), and mostly too high, where guessing mid-gap is 31% off. That passed our mark. It gave no value for 2 more. For impurities of all sorts it missed our pass mark in Ge, since it lacked over a fifth of the levels and it often mistook the change from one guest to another: 30 levels were 23% of the gap off on average, and mostly too high. The tests of the method as it's run here weren't blind: the calculation, and our rules for which values count, were refined after results on those cases had been seen, though nothing was fitted to them."}, "values": {"host_band_gap_eV": 0.44, "stable_charges": null, "transition_levels": [{"charges": "+2/0", "above_valence_band_eV": null, "below_conduction_band_eV": null}]}}}, "agreement": "This defect has settled charges or levels only in r²SCAN+rVV10, so no other functional confirms them.", "formation_energy_from_the_elements_in_mid_gap": {"about": "The guest comes from its element at 0 K, and any atom that it replaces returns to its own, so no compound limits their chemical potentials. The Fermi level is in the middle of HSE06's gap, and each method has its own lowest charge there. The elements have r²SCAN's structures and magnetic orders in each method, but for weak moments and moves worth under 0.05 eV, and any change that r²SCAN found in a larger supercell is added in each. Unless it's noted otherwise, the r²SCAN and rev-vdW-DF2 values are VASP's, shifted by our DFT code's difference from it on single points in r²SCAN. The HSE06 value comes from the same code and supercells as its levels, with no dispersion forces. The rev-vdW-DF2 value comes from single points in VASP on r²SCAN's structures and spins, at each charge within 0.5 eV of the lowest in r²SCAN. HSE06's and rev-vdW-DF2's formation energies haven't been checked against measurements.", "r²SCAN+rVV10": {"program": "VASP, shifted towards our DFT code", "charge": 0, "energy_eV": 2.59}, "HSE06": {"no_value": "It isn't settled in this method."}, "rev-vdW-DF2": {"program": "VASP, shifted towards our DFT code", "charge": 0, "energy_eV": 1.95}, "agreement": {"on_the_sign": "they agree", "spread_eV": 0.64, "spread_as_percent_of_the_mean_size": 28}}, "explaining_quantities": {"about": "These are for the first supercell, and the charges that came out stable, except those whose energy is only an estimate. Each functional relaxes from the last one's structure, and stops once it's predicted to gain under 8 meV more (16 in r²SCAN, after its first step), so distances may be a few hundredths of an Å off its own minimum, or still the last one's. One k-point can split bonds that should be equal, by as much as 6% for a soft centre in a narrow gap, and so a splitting of that size doesn't show a real distortion. A guest's move off its site may be false too. Orbitals are Kohn–Sham ones at the supercell's one k-point, which misses the band edges, and count from that functional's own valence-band top with no correction for the cell's charge, so they aren't transition levels. The nearest atoms needn't all be bonded.", "host_band_edges_on_r²SCAN+rVV10's_structure_with_the_mean_potentials_aligned": {"r²SCAN+rVV10": {"valence_band_top_eV": 0.0, "conduction_band_bottom_eV": 0.11}, "HSE06": {"valence_band_top_eV": -0.2, "conduction_band_bottom_eV": 0.16}}, "host_static_permittivity_in_HSE06_principal_values": [16.0, 16.0, 16.0], "r²SCAN+rVV10": {"moments_and_shares": "within VASP's atomic spheres", "nearest_atoms_of_the_replaced_atom_Å": {"In": [2.82, 2.82, 2.82, 2.82]}, "by_charge": {"+2": {"nearest_atoms_Å": {"In": [1.79, 3.38, 3.8], "Sb": [3.84]}, "guest_off_its_site_Å": 0.89, "largest_move_of_a_host_atom_Å": 0.54, "the_cell's_moment_μB": 0, "highest_filled_orbital": {"eV": -0.25, "percent_on_the_guest": 0}, "lowest_empty_orbital": {"eV": 0.85, "percent_on_the_guest": 2}}, "0": {"nearest_atoms_Å": {"In": [1.81, 2.27, 3.66, 3.73]}, "guest_off_its_site_Å": 1.03, "largest_move_of_a_host_atom_Å": 0.88, "the_cell's_moment_μB": 0, "highest_filled_orbital": {"eV": -0.21, "percent_on_the_guest": 0}, "lowest_empty_orbital": {"eV": 0.77, "percent_on_the_guest": 0}}}}, "HSE06": {"moments_and_shares": "Hirshfeld's and Voronoi's, in our DFT code", "nearest_atoms_of_the_replaced_atom_Å": {"In": [2.82, 2.82, 2.82, 2.82]}, "by_charge": {"+2": {"is_settled": false, "nearest_atoms_Å": {"In": [1.76, 3.48], "Sb": [3.82, 3.84]}, "guest_off_its_site_Å": 0.92, "largest_move_of_a_host_atom_Å": 0.57, "the_cell's_moment_μB": 0, "highest_filled_orbital": {"eV": -0.31, "percent_on_the_guest": 0}, "lowest_empty_orbital": {"eV": 1.27, "percent_on_the_guest": 6}}, "0": {"is_settled": false, "nearest_atoms_Å": {"In": [1.77, 2.34, 3.7], "Sb": [3.74]}, "guest_off_its_site_Å": 1.07, "largest_move_of_a_host_atom_Å": 0.87, "the_cell's_moment_μB": 0, "highest_filled_orbital": {"eV": -0.25, "percent_on_the_guest": 1}, "lowest_empty_orbital": {"eV": 1.14, "percent_on_the_guest": 6}}}}, "DD-RSH-CAM": {"moments_and_shares": "Hirshfeld's and Voronoi's, in our DFT code", "nearest_atoms_of_the_replaced_atom_Å": {"In": [2.82, 2.82, 2.82, 2.82]}, "by_charge": {"+2": {"is_settled": false, "no_atom_moved_in_this_functional": true, "nearest_atoms_Å": {"In": [1.79, 3.38, 3.8], "Sb": [3.84]}, "guest_off_its_site_Å": 0.89, "largest_move_of_a_host_atom_Å": 0.54, "the_cell's_moment_μB": 0, "highest_filled_orbital": {"eV": -0.29, "percent_on_the_guest": 0}, "lowest_empty_orbital": {"eV": 1.2, "percent_on_the_guest": 7}}, "0": {"is_settled": false, "nearest_atoms_Å": {"In": [1.78, 2.27, 3.63, 3.71]}, "guest_off_its_site_Å": 1.04, "largest_move_of_a_host_atom_Å": 0.92, "the_cell's_moment_μB": 0, "highest_filled_orbital": {"eV": -0.24, "percent_on_the_guest": 1}, "lowest_empty_orbital": {"eV": 1.06, "percent_on_the_guest": 6}}}}}, "structure": {"host": {"relaxed_in": "r²SCAN+rVV10", "relaxed_by": "our DFT code", "cell": {"a": 6.521}, "sites": [["In", "4a", 0, 0, 0], ["Sb", "4c", 0.25, 0.25, 0.25]], "starting_structure": "a measured one from the Crystallography Open Database"}, "defect_in_r²SCAN+rVV10": {"supercell_vectors_Å": [[9.781, 0.0, -9.781], [0.0, 9.781, -9.781], [9.781, 9.781, 0.0]], "the_16_nearest_atoms_from_the_guest_by_charge_Å": {"+2": [["In", 1.08, 0.9, -1.11], ["In", -2.26, 1.21, 2.2], ["In", 1.53, -2.62, 2.29], ["Sb", 2.85, 2.56, 0.32], ["Sb", -0.38, 2.54, -2.88], ["In", -2.37, -2.63, -1.61], ["Sb", 2.76, -0.66, -2.82], ["Sb", -0.31, 2.58, 3.61], ["Sb", -3.69, 2.57, 0.24], ["Sb", 2.88, -0.6, 3.62], ["Sb", -3.7, -0.61, -2.97], ["In", 1.29, 4.24, 1.95], ["In", -2.01, 4.23, -1.34], ["Sb", 2.87, -4.0, 0.27], ["Sb", -0.37, -4.0, -2.96], ["In", 4.52, 0.98, 1.94]], "0": [["In", -1.15, -0.8, -1.15], ["In", 1.56, -0.18, 1.63], ["In", -1.27, 2.61, 2.23], ["In", 2.24, 2.66, -1.33], ["Sb", 0.41, -2.45, -2.84], ["Sb", -2.85, -2.44, 0.41], ["Sb", -2.8, 0.79, -2.79], ["Sb", 3.51, -2.21, 0.49], ["Sb", 0.45, -2.24, 3.54], ["In", 2.11, -4.0, -1.19], ["In", -1.21, -4.01, 2.11], ["Sb", 3.68, 0.8, -2.86], ["Sb", -2.86, 0.8, 3.69], ["In", 2.01, -0.81, -4.48], ["In", -4.49, -0.81, 2.02], ["Sb", -2.85, 4.11, 0.43]]}}}, "notes": {"on all the methods": ["Charges from +2 to −4 were calculated, in a supercell of 54 atoms whose images lie 13.8 Å apart. There, at one mean-value k-point, away from Γ, VASP relaxed 80 defect structures with PBEsol, and then, with r²SCAN+rVV10, the best at each charge that the defect held. A relaxation stops, often at its first step in the second functional, once it is predicted to gain under 4 meV more in the first or 8 meV in the second (16 after its first step), and that gain is counted. One that runs out of steps may have up to 50 meV left. The size correction (after Kumagai and Oba) uses a static permittivity of 16.0, from our DFT code's perturbation theory with HSE06. That permittivity may not be converged. Of the structures in PBEsol, 40 began from random distortions, at charges of +2, +1, 0 and −1, and three of these came to no usable end. Where PBEsol left other forms near the best there, the lowest few were relaxed in r²SCAN+rVV10 too. Last, eleven in PBEsol began from the best structure of a nearby charge. That stage, with its finds carried to nearby charges, lowered the first supercell's own state by 0.17 eV at +1. Since the first supercell's size can decide between close structures, four more of them, at charges of +2 and 0, were relaxed in r²SCAN+rVV10 in a larger one too. No clearly lower state came of that.", "No sure result came of the search for a distortion that traps an electron at a charge of +2, so a lower state at a charge of +1 may have been missed.", "Only the nearest neighbours are listed, so longer bonds may be left out.", "Every value leaves out spin–orbit coupling.", "The host was relaxed with its symmetry kept. On a coarser k-mesh that both codes took, VASP's gap with the supercell's PAW files differs from our DFT code's in HSE06 by +0.021 eV (+5.8%), and in DD-RSH-CAM by +0.098 eV (+22.5%). The conduction-band bottom is set by our DFT code's gap, so depths below it from VASP's cells would change by as much against VASP's own.", "DD-RSH-CAM's share of exact exchange comes from the electronic permittivity in HSE06, since r²SCAN nearly closes the gap, and wasn't made self-consistent. Fitted to the screening in the random-phase approximation on r²SCAN's bands, its inverse range is 1.12 Å⁻¹.", "Spin–orbit coupling closes the host's gap in r²SCAN, or nearly does, and may invert its bands, so that gap's change may understate how far the edges move.", "The search can still miss a lower structure. In 91 settled defects of a random sample, twelve further random starting structures at each charge that they held lowered the least energy at some Fermi level by over 0.1 eV in 11, in r²SCAN's first supercell. The median of those falls was 0.4 eV (17% of the gap), and the largest 1.9 eV. Counting unstable charges too, 27 of 424 states fell by over 0.1 eV. This record's values include no such further random structures.", "At a charge of +1, the stage with random starts replaced the search's earlier state, for a gain of under 0.5 eV. That earlier state didn't go on to any larger supercell or hybrid, where it could be the lower. ", "To scale any error here, 0.1 eV is 28% of this crystal's gap in HSE06. The tests and other runs of ours that the methods' notes cite mostly used earlier builds of the programs."], "on r²SCAN+rVV10": ["Aligned by the mean electrostatic potential, HSE06's valence-band top lies 0.20 eV below r²SCAN+rVV10's, and its conduction-band bottom 0.05 eV above r²SCAN+rVV10's, whose gap is 0.11 eV with the supercell's settings. Spin–orbit coupling is left out, and may narrow that gap by up to a few tenths of an eV. Unless it is said below, a deep level stays put while those edges move, so its depth changes by that edge's shift.", "With r²SCAN+rVV10, VASP also relaxed the states that are stable or nearly so in a larger supercell, of 128 atoms whose images lie 18.4 Å apart, and corrected them likewise. That changed their energies by −0.01 eV at +2, +0.33 eV at +1 and +0.21 eV at 0. In that cell they and the perfect crystal were last relaxed with four k-points in place of one, which by itself changed their energies by up to 0.18 eV. The results include those changes, while the structures are the first cell's. Any other charge takes the change of the nearest one that was repeated. Counting from the valence-band top, the first cell alone gave (+2/0) at 0.07 eV. A still larger cell might move the formation energy by up to as much again, either way.", "The level (+2/0) is where those two charges cross, but the charge +1 may be stable between them, since no sure result came of the search for a distortion that traps its electron. The charge of 0 may not be stable at all, since the state at a charge of +1 may lie lower. No negative state was found to be stable in the gap (though the crossing (0/−1) lies only 0.34 eV inside the conduction band).", "At a charge of +2, it has 1 In at 1.79 Å, where Sb had 4 In at 2.82 Å (of which 3 In are now 3.38 to 3.88 Å away), and lies 0.9 Å off the site. At a charge of 0, it has 2 In at 1.81 to 2.27 Å, where Sb had 4 In at 2.82 Å (of which 2 In are now 3.66 to 3.73 Å away), and lies 1.0 Å off the site, and one In atom has moved 0.9 Å towards the defect's site.", "At a charge of −2 it or the atoms near it can rearrange, but the best such structure that was found misses being stable by 0.53 eV where it comes nearest: it has 2 In at 1.77 to 2.20 Å, where Sb had 4 In at 2.82 Å (of which 2 In are now 3.02 to 3.33 Å away), and lies 1.4 Å off the site, and one In atom has moved 1.0 Å towards the defect's site.", "These further numbers aren't settled. By r²SCAN+rVV10's own states, at +2, +1, 0, −1, −2, −3 and −4, (+2/+1) lies 0.10 eV inside the conduction band.", "With the Fermi level at the valence-band top, the formation energy is 5.19 eV at a charge of −3 and 6.31 eV at −4. By these runs those charges are never stable, and in a larger cell the defect may not keep them.", "H₂ is taken as no richer than at 1000 K and 1 bar, and all else is at 0 K.", "The level (+2/0) lies inside r²SCAN's own valence band, and would leave the gap if it moved with that edge to HSE06's.", "The chemical potentials rest on energies at 0 K in r²SCAN+rVV10, by our DFT code, of the elements, the host and any competing phases, each relaxed within its symmetry and searched for lower magnetic states in small cells. Those phases were picked from lists of known and predicted crystals by earlier calculations and learned potentials' estimates, so one may have been missed. Unmeasured cells that seem to be only the host with a little of the guest weren't counted."], "on HSE06": ["Our DFT code then relaxed the perfect cell and seven of the defect's structures in HSE06, on the same lattice but without dispersion forces. The perfect cell's atoms hardly moved. The valence-band top is the perfect cell's highest level, moved by HSE06's step from its k-point to the true top, and the gap of 0.4 eV is HSE06's by our DFT code. Spin–orbit coupling is left out, and may narrow that gap by up to a few tenths of an eV.", "At each structure's end our DFT code searched for a lower electronic state, with the net spin free. The atoms were held in that search, so it can miss a state that is lower only once they have moved. For the states that count it found none more than 0.03 eV lower.", "With r²SCAN+rVV10, VASP also relaxed the states that are stable or nearly so in a larger supercell, of 128 atoms whose images lie 18.4 Å apart, and corrected them likewise. That changed their energies by −0.01 eV at +2, +0.33 eV at +1 and +0.21 eV at 0. In that cell they and the perfect crystal were last relaxed with four k-points in place of one, which by itself changed their energies by up to 0.18 eV. HSE06 wasn't run in that cell, and its energies at those charges are given the same changes. Any other charge takes the change of the nearest one that was repeated.", "As the Fermi level rises through the gap, the defect's charge seems to go from +2 to 0. (+2/0) isn't settled: at a charge of +1, no sure result came of the search for a distortion that traps its electron. Whatever that state's energy, the charges +2 and 0 cross 0.27 eV above the valence-band top and 0.09 eV below the conduction-band bottom. The charge of 0 may not be stable at all, since the state at a charge of +1 may lie lower. No negative state was found to be stable in the gap (though the crossing (0/−1) lies only 0.45 eV inside the conduction band).", "Counting from the valence-band top, the study from r²SCAN+rVV10's energies, in the same gap, has (+2/0) unsettled at 0.18 eV.", "At a charge of +2, it has 1 In at 1.76 Å, where Sb had 4 In at 2.82 Å (of which 3 In are now 3.48 to 3.92 Å away), and lies 0.9 Å off the site. At a charge of 0, it has 2 In at 1.77 to 2.34 Å, where Sb had 4 In at 2.82 Å (of which 2 In are now 3.70 to 3.78 Å away), and lies 1.1 Å off the site, and one In atom has moved 0.9 Å towards the defect's site.", "At a charge of −2 it can rearrange, but the best such structure that was found misses being stable by 0.66 eV where it comes nearest: it has 3 In at 1.82 to 3.00 Å, where Sb had 4 In at 2.82 Å (of which 1 In is now 3.35 Å away), and lies 1.3 Å off the site, and one In atom has moved 1.0 Å towards the defect's site.", "The defect's own relaxation in HSE06 gained 0.01 eV at +2, 0.01 eV at +1, 0.01 eV at 0, 0.02 eV at −1, 0.02 eV at −2, 0.01 eV at −3 and 0.01 eV at −4.", "These further numbers aren't settled. By HSE06's own states, at +2, +1, 0, −1, −2, −3 and −4, (+2/+1) lies 0.25 eV inside the conduction band."], "on DD-RSH-CAM": ["Our DFT code then relaxed the perfect cell and seven of the defect's structures in DD-RSH-CAM, on the same lattice but without dispersion forces. The perfect cell's atoms hardly moved. The valence-band top is the perfect cell's highest level, moved by DD-RSH-CAM's step from its k-point to the true top, and the gap of 0.4 eV is DD-RSH-CAM's by our DFT code. Spin–orbit coupling is left out, and may narrow that gap by up to a few tenths of an eV. DD-RSH-CAM's share of exact exchange falls from 100% at short range to 7% at long range, which is the inverse of the crystal's electronic permittivity, and is half way between at 0.4 Å.", "At each structure's end our DFT code searched for a lower electronic state, with the net spin free. The atoms were held in that search, so it can miss a state that is lower only once they have moved. For the states that count it found none more than 0.03 eV lower.", "With r²SCAN+rVV10, VASP also relaxed the states that are stable or nearly so in a larger supercell, of 128 atoms whose images lie 18.4 Å apart, and corrected them likewise. That changed their energies by −0.01 eV at +2, +0.33 eV at +1 and +0.21 eV at 0. In that cell they and the perfect crystal were last relaxed with four k-points in place of one, which by itself changed their energies by up to 0.18 eV. DD-RSH-CAM wasn't run in that cell, and its energies at those charges are given the same changes. Any other charge takes the change of the nearest one that was repeated.", "As the Fermi level rises through the gap, the defect's charge seems to go from +2 to 0. (+2/0) isn't settled: at a charge of +1, no sure result came of the search for a distortion that traps its electron. Whatever that state's energy, the charges +2 and 0 cross 0.18 eV above the valence-band top and 0.26 eV below the conduction-band bottom. The charge of 0 may not be stable at all, since the state at a charge of +1 may lie lower. No negative state was found to be stable in the gap (though the crossing (0/−1) lies only 0.27 eV inside the conduction band).", "Counting from the valence-band top, the study from r²SCAN+rVV10's energies, in HSE06's gap of 0.4 eV, has (+2/0) unsettled at 0.18 eV.", "At a charge of +2, it has 1 In at 1.79 Å, where Sb had 4 In at 2.82 Å (of which 3 In are now 3.38 to 3.88 Å away), and lies 0.9 Å off the site. At a charge of 0, it has 2 In at 1.78 to 2.27 Å, where Sb had 4 In at 2.82 Å (of which 2 In are now 3.63 to 3.71 Å away), and lies 1.0 Å off the site, and one In atom has moved 0.9 Å towards the defect's site.", "At a charge of −2 it can rearrange, but the best such structure that was found misses being stable by 0.37 eV where it comes nearest: it has 3 In at 1.83 to 2.98 Å, where Sb had 4 In at 2.82 Å (of which 1 In is now 3.31 Å away), and lies 1.3 Å off the site, and one In atom has moved 1.0 Å towards the defect's site.", "The defect's own relaxation in DD-RSH-CAM gained 0.00 eV at +2, 0.00 eV at +1, 0.01 eV at 0, 0.01 eV at −1, 0.02 eV at −2, 0.02 eV at −3 and 0.01 eV at −4.", "These further numbers aren't settled. By DD-RSH-CAM's own states, at +2, +1, 0, −1, −2, −3 and −4, (+2/+1) lies 0.05 eV inside the conduction band."]}, "run_times": ["HSE06 single point, with a search for lower states, in our DFT code (54 atoms): 668 s on 8 vCPUs (Intel Xeon).", "HSE06 relaxation, with a search for lower states, in our DFT code, 8 runs (54 atoms): 361 to 3,838 s each on 8 vCPUs (Intel Xeon).", "HSE06 band edges of the host in our DFT code (2 atoms): 8 s on 16 vCPUs (AMD EPYC).", "DD-RSH-CAM single point, with a search for lower states, in our DFT code (54 atoms): 1,145 s on 8 vCPUs (Intel Xeon).", "DD-RSH-CAM relaxation, with a search for lower states, in our DFT code, 8 runs (54 atoms): 471 to 3,416 s each on 8 vCPUs (Intel Xeon).", "DD-RSH-CAM band edges of the host in our DFT code (2 atoms): 21 s on 16 vCPUs (Intel Xeon).", "HSE06 single point of a reference in our DFT code, 2 runs (2 atoms): 5 to 39 s each on 8 vCPUs (AMD EPYC).", "r²SCAN+rVV10 single point, with a search for lower states, in our DFT code, 3 runs (54 atoms): 63 to 110 s each on 8 vCPUs (AMD EPYC).", "r²SCAN+rVV10 single point of a reference in our DFT code, 2 runs (2 atoms): 4 s each on 8 vCPUs (AMD EPYC)."]}